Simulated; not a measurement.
{"formula": "AlWO4", "space_group": "C2/m", "property": "a calculation that gave no result", "of": {"calculation": "a search for hops corrected by DFT", "settings": {"ion": "Al", "by": "vacancy", "directions": 1}}, "method": {"name": "a search for hops corrected by DFT, for the crystal as relaxed in r²SCAN+U (U = 3 eV on W)", "program": "UPET 0.3.1, and the DFT code"}, "notes": ["The remaining notes are on the crystal's structure and ground state.", "In our tests on oxides, the gap in r²SCAN with a U missed measured ones by 0.5 eV on average, and was about as often too wide as too narrow."], "caution": "The crystal's structure or ground state is in some doubt; see the notes after the results.", "structure": {"cell": {"a": 9.114, "b": 5.726, "c": 4.563, "beta": 92.34}, "sites": [["Al", "4i", 0.2393, 0, 0.5107], ["W", "4g", 0, 0.272, 0], ["O", "4i", 0.0972, 0, 0.8008], ["O", "4i", 0.3849, 0, 0.2219], ["O", "8j", 0.1506, 0.2544, 0.3028]], "relaxed_in": "r²SCAN+U (U = 3 eV on W)", "starting_structure": "a measured one from the Crystallography Open Database"}, "ground_state": {"method": "r²SCAN+U", "program": "dft", "energy_above_hull_meV_per_atom": 0, "magnetic_order": "none"}, "notes_on_the_results": {"notes": ["No barrier is given for Al by vacancies, since DFT didn't settle the saddle in 10 steps from the learned potential's structure. The search ran in the learned potential PET-MAD, in a supercell of 72 atoms that repeats every 9.1 Å, with the crystal's lattice held. The vacancy is made by removing Al³⁺, against a uniform background charge. A real vacancy may take a lower charge than that. As the potential relaxes it in this supercell, without DFT, the vacancy can rest in several forms. The lowest turned up only along one of the paths, and is on a single site. Another, which is 0.19 eV higher, is on a single site. In r²SCAN+U, the plain vacancy is the lowest, and the form that turned up along a path is 1.57 eV higher. Energies are counted from the vacancy's lowest form, and the potential's values, in the same supercell, are in brackets. Those come from structures that the potential relaxed and DFT didn't. The hops calculated in r²SCAN+U are one of 2.87 Å, with its saddle at 2.57 eV (2.10); one of 4.56 Å along c, at 5.01 eV (2.43). DFT's steps broke off before they had settled the saddle at 5.01 eV, so that energy is only the last step's, and is no result. The potential's own energies, on structures that it relaxed and DFT didn't, give 2.10 eV in this supercell. Taken as they stand, DFT's give a path along b at 2.57 eV. That figure comes from a run that broke down, so it is no result. The potential's own figures are also in doubt, since the vacancy's forms shift against each other by 0.37 eV between supercells of 72 and 288 atoms. Within one search, any second potential only recalculates the energies, with no atom moved, and its figures aren't given here.", "The remaining notes are on the crystal's structure and ground state.", "One compound that might be among its lowest competing phases, W₈O₂₁ (from the Materials Project, space group Pbam, with 116 atoms in its primitive cell), went uncalculated, so the energy above the hull may be too low."]}, "run_times": {"this_calculation": ["The learned potential PET-MAD, relaxations and nudged elastic bands for a vacancy's hops (71 atoms, at least 3 paths, minima and saddles relaxed again with 287 atoms): 29 min on 16 vCPUs (AMD EPYC).", "The learned potential PET-MAD, finite-difference Hessian to precondition DFT's steps, 4 runs (71 atoms): 46 to 74 s each on 4 vCPUs, summing to 4.3 min.", "r²SCAN+U single point, 41 runs (71 atoms, 1 k-point, charged cell): 12 to 52 s each on 4 vCPUs, summing to 18 min.", "Together these used 9.1 vCPU-hours."]}}